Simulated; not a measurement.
{"formula": "Rb4(O2)Br3", "space_group": "C2/c", "property": "magnetic ground state among collinear orders", "method": {"name": "r²SCAN+rVV10", "program": "dft", "known_error": "On insulators without a U in our tests, it told rightly whether a magnet has a net moment or is an antiferromagnet in 124 of 135, missed measured ordered moments by 0.4 μB on average, and gave an order to 9 of 22 that really have none. Its competing phases and elements may have used any of our builds. Put on one zero, their energies agreed within 0.13 meV per atom in nine of ten, but about one magnetic run in fifty ended in another state."}, "notes": ["The moments are spins alone, and a site's is that within a sphere whose radius is about 0.4 of its atom's shortest bond.", "This is the lowest state found from 12 collinear starts.", "Where the moments lie on non-metals, the gap in r²SCAN+rVV10 can be far narrower than a hybrid functional's."], "caution": "Some of these results are doubtful; see the notes after them.", "values": {"magnetic_order": "ferromagnetic", "kind_of_order_is_decided_in_this_method": false, "net_moment_μB_per_formula_unit": 1.0, "magnetisation_T": 0.039, "site_moments_μB": {"O": 0.31}}, "structure": {"cell": {"a": 15.433, "b": 9.015, "c": 8.636, "beta": 90.07}, "sites": [["Rb", "8f", 0.0662, 0.2249, 0.0177], ["Rb", "8f", 0.2168, 0.4622, 0.3385], ["O", "8f", 0.2494, 0.2842, 0.0686], ["Br", "4e", 0, 0.5232, 0.25], ["Br", "8f", 0.1324, 0.1173, 0.3902]], "relaxed_in": "r²SCAN+rVV10", "starting_structure": "a calculated one from the Alexandria database"}, "ground_state": {"method": "r²SCAN+rVV10", "program": "dft", "energy_above_hull_meV_per_atom": 42}, "notes_on_the_results": {"notes": ["The lowest orders that were compared lie within 1 meV per magnetic atom of each other, so in this method the crystal would order only below about 10 K, if at all, unless other pairs of spins couple more strongly.", "The magnetic order is undecided, since the lowest states are too close to rank with confidence. One of them has opposed spins and no net moment, and the values are for another."]}}